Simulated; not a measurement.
{"formula": "TlPaOS2", "space_group": "P4/mmm", "property": "electric field gradients and quadrupole couplings", "method": {"name": "r²SCAN", "program": "dft", "known_error": "In our tests on 74 crystals, 83 quadrupole couplings of various elements lay typically 10% from the measured ones, and within 25% four times in five, though small ones can be far off."}, "notes": ["The gradients are for atoms at rest. Vzz is the tensor's principal value of largest size. A coupling is the size of eQVzz/h, for the isotope's tabulated quadrupole moment Q (Stone, IAEA, INDC(NDS)-0833, 2021). The gradients are calculated with harder PAW data than usual, which can change the gradients at elements other than Pa by about a tenth.", "Spin–orbit coupling is left out, which can move the gradients at and beside Tl and Pa. In our tests it moved some heavy elements' by next to nothing, and Bi's in Bi₂Se₃ by over half.", "The remaining notes are on the crystal's structure and ground state.", "Few compounds of Pa have been made, so a missing competing phase is likelier than usual.", "The gap in r²SCAN is typically 20 to 30% too narrow, by our tests.", "With spin–orbit coupling a gap in r²SCAN is usually too narrow, so it needn't be nearer the real one than the gap without."], "structure": {"cell": {"a": 5.363, "c": 4.183}, "sites": [["Tl", "1a", 0, 0, 0], ["Pa", "1d", 0.5, 0.5, 0.5], ["O", "1c", 0.5, 0.5, 0], ["S", "2e", 0, 0.5, 0.5]], "relaxed_in": "r²SCAN", "starting_structure": "a calculated one from the Alexandria database"}, "values": {"sites": {"Tl": {"Vzz_1e21_V_per_m2": -0.61, "asymmetry": 0.0}, "Pa": {"Vzz_1e21_V_per_m2": -42.5, "asymmetry": 0.0, "Vzz_axis": "along c (towards a neighbouring O)"}, "O": {"Vzz_1e21_V_per_m2": 0.72, "asymmetry": 0.0, "isotope": "17O", "quadrupole_coupling_size_MHz": 0.447, "highest_NQR_line_MHz": 0.134}, "S": {"Vzz_1e21_V_per_m2": 2.61, "asymmetry": 0.73, "isotope": "33S", "quadrupole_coupling_size_MHz": 4.38, "highest_NQR_line_MHz": 2.38}}}, "ground_state": {"method": "r²SCAN", "program": "dft", "energy_above_hull_meV_per_atom": 0, "magnetic_order": "none"}, "run_times": {"this_property": ["r²SCAN single point with electric field gradients (5 atoms, 300 k-points, 800 eV cutoff): 34 s on 4 vCPUs (Intel Xeon)."]}}